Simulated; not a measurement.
{"series": "dissociative adsorption, as the site changes (reaction: SiH₄(g) → SiH₃* + H*; crystal: InN; face: (10-10); cover of the other sites: none)", "what_changes": "the site", "about": "These values are gathered from the members' own records, and the series may have further members that aren't given here. A pair of members is compared in the methods that have both. The methods disagree on it if two put it in opposite orders, each by more than any stated margin, and it's otherwise too close to tell if one is within that margin. Signs are counted likewise. A percentage is null where the mean size is within the margin. Agreement between methods doesn't show that they're right.", "quantities": [{"quantity": "the barrier from the lowest earlier minimum on the surface to the saddle, in eV", "methods_and_checks": ["Plane-wave PAW DFT on slabs in the DFT code, with no zero-point terms. A learned potential proposed the structures, r²SCAN+rVV10 converged them, and any other method is a single point on those. This sort of step missed our check against measurements. Against 3 measured activation energies of hydrides' and HCl's sticking on Si(001) and Ge(001), with zero-point terms added and the lowest of our mechanisms for each, r²SCAN+rVV10 was off by 0.33 eV on average (98% of their mean size), and too low in each. On the same structures the error was 0.26 eV (77%) in HSE06-D3(BJ), 0.21 eV (62%) in rev-vdW-DF2, 0.19 eV (57%) in RPBE. An apparent activation energy of sticking is only a rough measure of the saddle's energy from the gas. RPBE has no dispersion term, so can put a state that dispersion binds, as it does a large adsorbed molecule, far too high. The methods' agreement is therefore also counted without it."], "members": [{"member": "at two bonded surface atoms (bare In and bare N)", "r²SCAN+rVV10": 0.2, "HSE06-D3(BJ)": 0.15, "rev-vdW-DF2": 0.23, "RPBE": 0.21}, {"member": "at two top atoms that face each other across a trough (bare In and bare N)", "note": "Its own record lists a doubt. Its reaction energy is for the product in which SiH₃ goes to the N atom and H to the In atom, and its other values are for a path on which SiH₃ goes to the In atom and H to the N atom.", "r²SCAN+rVV10": 0.46, "HSE06-D3(BJ)": 0.45, "rev-vdW-DF2": 0.46, "RPBE": 0.52}], "agreement": {"margin": 0.03, "all methods but RPBE": {"on_each_member's_sign": {"agree": 2, "disagree": 0}, "on_each_pair's_order": {"agree": 1, "disagree": 0}}, "all methods": {"on_each_member's_sign": {"agree": 2, "disagree": 0}, "on_each_pair's_order": {"agree": 1, "disagree": 0}}, "HSE06-D3(BJ) against r²SCAN+rVV10": {"on_each_member's_sign": {"agree": 2, "disagree": 0}, "on_each_pair's_order": {"agree": 1, "disagree": 0}, "mean_difference": -0.03, "mean_absolute_difference_as_percent_of_the_mean_size": 9.1, "mean_absolute_difference_in_changes_between_members_as_percent_of_their_mean_size": 15.4}, "rev-vdW-DF2 against r²SCAN+rVV10": {"on_each_member's_sign": {"agree": 2, "disagree": 0}, "on_each_pair's_order": {"agree": 1, "disagree": 0}, "mean_difference": 0.015, "mean_absolute_difference_as_percent_of_the_mean_size": 4.5, "mean_absolute_difference_in_changes_between_members_as_percent_of_their_mean_size": 11.5}, "RPBE against r²SCAN+rVV10": {"on_each_member's_sign": {"agree": 2, "disagree": 0}, "on_each_pair's_order": {"agree": 1, "disagree": 0}, "mean_difference": 0.035, "mean_absolute_difference_as_percent_of_the_mean_size": 10.6, "mean_absolute_difference_in_changes_between_members_as_percent_of_their_mean_size": 19.2}}}, {"quantity": "the largest rise on the whole way from the reactants to the products, any desorption included, in eV", "methods_and_checks": ["Plane-wave PAW DFT on slabs in the DFT code, with no zero-point terms. A learned potential proposed the structures, r²SCAN+rVV10 converged them, and any other method is a single point on those. This sort of step missed our check against measurements. Against 3 measured activation energies of hydrides' and HCl's sticking on Si(001) and Ge(001), with zero-point terms added and the lowest of our mechanisms for each, r²SCAN+rVV10 was off by 0.33 eV on average (98% of their mean size), and too low in each. On the same structures the error was 0.26 eV (77%) in HSE06-D3(BJ), 0.21 eV (62%) in rev-vdW-DF2, 0.19 eV (57%) in RPBE. An apparent activation energy of sticking is only a rough measure of the saddle's energy from the gas. RPBE has no dispersion term, so can put a state that dispersion binds, as it does a large adsorbed molecule, far too high. The methods' agreement is therefore also counted without it."], "members": [{"member": "at two bonded surface atoms (bare In and bare N)", "r²SCAN+rVV10": 0.2, "HSE06-D3(BJ)": 0.15, "rev-vdW-DF2": 0.23, "RPBE": 0.28}, {"member": "at two top atoms that face each other across a trough (bare In and bare N)", "note": "Its own record lists a doubt. Its reaction energy is for the product in which SiH₃ goes to the N atom and H to the In atom, and its other values are for a path on which SiH₃ goes to the In atom and H to the N atom.", "r²SCAN+rVV10": 0.46, "HSE06-D3(BJ)": 0.45, "rev-vdW-DF2": 0.46, "RPBE": 0.59}], "agreement": {"margin": 0.03, "all methods but RPBE": {"on_each_member's_sign": {"agree": 2, "disagree": 0}, "on_each_pair's_order": {"agree": 1, "disagree": 0}}, "all methods": {"on_each_member's_sign": {"agree": 2, "disagree": 0}, "on_each_pair's_order": {"agree": 1, "disagree": 0}}, "HSE06-D3(BJ) against r²SCAN+rVV10": {"on_each_member's_sign": {"agree": 2, "disagree": 0}, "on_each_pair's_order": {"agree": 1, "disagree": 0}, "mean_difference": -0.03, "mean_absolute_difference_as_percent_of_the_mean_size": 9.1, "mean_absolute_difference_in_changes_between_members_as_percent_of_their_mean_size": 15.4}, "rev-vdW-DF2 against r²SCAN+rVV10": {"on_each_member's_sign": {"agree": 2, "disagree": 0}, "on_each_pair's_order": {"agree": 1, "disagree": 0}, "mean_difference": 0.015, "mean_absolute_difference_as_percent_of_the_mean_size": 4.5, "mean_absolute_difference_in_changes_between_members_as_percent_of_their_mean_size": 11.5}, "RPBE against r²SCAN+rVV10": {"on_each_member's_sign": {"agree": 2, "disagree": 0}, "on_each_pair's_order": {"agree": 1, "disagree": 0}, "mean_difference": 0.105, "mean_absolute_difference_as_percent_of_the_mean_size": 31.8, "mean_absolute_difference_in_changes_between_members_as_percent_of_their_mean_size": 19.2}}}, {"quantity": "the saddle's energy from the gas, in eV", "methods_and_checks": ["Plane-wave PAW DFT on slabs in the DFT code, with no zero-point terms. A learned potential proposed the structures, r²SCAN+rVV10 converged them, and any other method is a single point on those. This sort of step missed our check against measurements. Against 3 measured activation energies of hydrides' and HCl's sticking on Si(001) and Ge(001), with zero-point terms added and the lowest of our mechanisms for each, r²SCAN+rVV10 was off by 0.33 eV on average (98% of their mean size), and too low in each. On the same structures the error was 0.26 eV (77%) in HSE06-D3(BJ), 0.21 eV (62%) in rev-vdW-DF2, 0.19 eV (57%) in RPBE. An apparent activation energy of sticking is only a rough measure of the saddle's energy from the gas. RPBE has no dispersion term, so can put a state that dispersion binds, as it does a large adsorbed molecule, far too high. The methods' agreement is therefore also counted without it."], "members": [{"member": "at two bonded surface atoms (bare In and bare N)", "r²SCAN+rVV10": -0.27, "HSE06-D3(BJ)": -0.42, "rev-vdW-DF2": -0.14, "RPBE": 0.28}, {"member": "at two top atoms that face each other across a trough (bare In and bare N)", "note": "Its own record lists a doubt. Its reaction energy is for the product in which SiH₃ goes to the N atom and H to the In atom, and its other values are for a path on which SiH₃ goes to the In atom and H to the N atom.", "r²SCAN+rVV10": -0.01, "HSE06-D3(BJ)": -0.11, "rev-vdW-DF2": 0.08, "RPBE": 0.59}], "agreement": {"margin": 0.03, "all methods but RPBE": {"on_each_member's_sign": {"agree": 1, "disagree": 1}, "on_each_pair's_order": {"agree": 1, "disagree": 0}}, "all methods": {"on_each_member's_sign": {"agree": 0, "disagree": 2}, "on_each_pair's_order": {"agree": 1, "disagree": 0}}, "HSE06-D3(BJ) against r²SCAN+rVV10": {"on_each_member's_sign": {"agree": 1, "disagree": 0, "too_close_to_tell": 1}, "on_each_pair's_order": {"agree": 1, "disagree": 0}, "mean_difference": -0.125, "mean_absolute_difference_as_percent_of_the_mean_size": 89.3, "mean_absolute_difference_in_changes_between_members_as_percent_of_their_mean_size": 19.2}, "rev-vdW-DF2 against r²SCAN+rVV10": {"on_each_member's_sign": {"agree": 1, "disagree": 0, "too_close_to_tell": 1}, "on_each_pair's_order": {"agree": 1, "disagree": 0}, "mean_difference": 0.11, "mean_absolute_difference_as_percent_of_the_mean_size": 78.6, "mean_absolute_difference_in_changes_between_members_as_percent_of_their_mean_size": 15.4}, "RPBE against r²SCAN+rVV10": {"on_each_member's_sign": {"agree": 0, "disagree": 1, "too_close_to_tell": 1}, "on_each_pair's_order": {"agree": 1, "disagree": 0}, "mean_difference": 0.575, "mean_absolute_difference_as_percent_of_the_mean_size": 410.7, "mean_absolute_difference_in_changes_between_members_as_percent_of_their_mean_size": 19.2}}}, {"quantity": "the adsorption energy, in eV", "methods_and_checks": ["Plane-wave PAW DFT on slabs in the DFT code, with no zero-point terms. A learned potential proposed the structures, r²SCAN+rVV10 converged them, and any other method is a single point on those. This sort of step missed our check against measurements. Against 3 measured activation energies of hydrides' and HCl's sticking on Si(001) and Ge(001), with zero-point terms added and the lowest of our mechanisms for each, r²SCAN+rVV10 was off by 0.33 eV on average (98% of their mean size), and too low in each. On the same structures the error was 0.26 eV (77%) in HSE06-D3(BJ), 0.21 eV (62%) in rev-vdW-DF2, 0.19 eV (57%) in RPBE. An apparent activation energy of sticking is only a rough measure of the saddle's energy from the gas. RPBE has no dispersion term, so can put a state that dispersion binds, as it does a large adsorbed molecule, far too high. The methods' agreement is therefore also counted without it."], "members": [{"member": "at two bonded surface atoms (bare In and bare N)", "r²SCAN+rVV10": -0.47, "HSE06-D3(BJ)": -0.56, "rev-vdW-DF2": -0.37, "RPBE": 0.07}, {"member": "at two top atoms that face each other across a trough (bare In and bare N)", "note": "Its own record lists a doubt. Its reaction energy is for the product in which SiH₃ goes to the N atom and H to the In atom, and its other values are for a path on which SiH₃ goes to the In atom and H to the N atom.", "r²SCAN+rVV10": -0.47, "HSE06-D3(BJ)": -0.56, "rev-vdW-DF2": -0.37, "RPBE": 0.07}], "agreement": {"margin": 0.03, "all methods but RPBE": {"on_each_member's_sign": {"agree": 2, "disagree": 0}, "on_each_pair's_order": {"agree": 0, "disagree": 0, "too_close_to_tell": 1}}, "all methods": {"on_each_member's_sign": {"agree": 0, "disagree": 2}, "on_each_pair's_order": {"agree": 0, "disagree": 0, "too_close_to_tell": 1}}, "HSE06-D3(BJ) against r²SCAN+rVV10": {"on_each_member's_sign": {"agree": 2, "disagree": 0}, "on_each_pair's_order": {"agree": 0, "disagree": 0, "too_close_to_tell": 1}, "mean_difference": -0.09, "mean_absolute_difference_as_percent_of_the_mean_size": 19.1, "mean_absolute_difference_in_changes_between_members_as_percent_of_their_mean_size": null}, "rev-vdW-DF2 against r²SCAN+rVV10": {"on_each_member's_sign": {"agree": 2, "disagree": 0}, "on_each_pair's_order": {"agree": 0, "disagree": 0, "too_close_to_tell": 1}, "mean_difference": 0.1, "mean_absolute_difference_as_percent_of_the_mean_size": 21.3, "mean_absolute_difference_in_changes_between_members_as_percent_of_their_mean_size": null}, "RPBE against r²SCAN+rVV10": {"on_each_member's_sign": {"agree": 0, "disagree": 2}, "on_each_pair's_order": {"agree": 0, "disagree": 0, "too_close_to_tell": 1}, "mean_difference": 0.54, "mean_absolute_difference_as_percent_of_the_mean_size": 114.9, "mean_absolute_difference_in_changes_between_members_as_percent_of_their_mean_size": null}}}, {"quantity": "the reaction energy, in eV", "methods_and_checks": ["Plane-wave PAW DFT on slabs in the DFT code, with no zero-point terms. A learned potential proposed the structures, r²SCAN+rVV10 converged them, and any other method is a single point on those. This sort of step missed our check against measurements. Against 3 measured activation energies of hydrides' and HCl's sticking on Si(001) and Ge(001), with zero-point terms added and the lowest of our mechanisms for each, r²SCAN+rVV10 was off by 0.33 eV on average (98% of their mean size), and too low in each. On the same structures the error was 0.26 eV (77%) in HSE06-D3(BJ), 0.21 eV (62%) in rev-vdW-DF2, 0.19 eV (57%) in RPBE. An apparent activation energy of sticking is only a rough measure of the saddle's energy from the gas. RPBE has no dispersion term, so can put a state that dispersion binds, as it does a large adsorbed molecule, far too high. The methods' agreement is therefore also counted without it."], "members": [{"member": "at two bonded surface atoms (bare In and bare N)", "r²SCAN+rVV10": -2.64, "HSE06-D3(BJ)": -2.79, "rev-vdW-DF2": -2.33, "RPBE": -1.73}, {"member": "at two top atoms that face each other across a trough (bare In and bare N)", "note": "Its own record lists a doubt. Its reaction energy is for the product in which SiH₃ goes to the N atom and H to the In atom, and its other values are for a path on which SiH₃ goes to the In atom and H to the N atom.", "r²SCAN+rVV10": -2.06, "HSE06-D3(BJ)": -2.21, "rev-vdW-DF2": -1.75, "RPBE": -1.18}], "agreement": {"margin": 0.03, "all methods but RPBE": {"on_each_member's_sign": {"agree": 2, "disagree": 0}, "on_each_pair's_order": {"agree": 1, "disagree": 0}}, "all methods": {"on_each_member's_sign": {"agree": 2, "disagree": 0}, "on_each_pair's_order": {"agree": 1, "disagree": 0}}, "HSE06-D3(BJ) against r²SCAN+rVV10": {"on_each_member's_sign": {"agree": 2, "disagree": 0}, "on_each_pair's_order": {"agree": 1, "disagree": 0}, "mean_difference": -0.15, "mean_absolute_difference_as_percent_of_the_mean_size": 6.4, "mean_absolute_difference_in_changes_between_members_as_percent_of_their_mean_size": 0.0}, "rev-vdW-DF2 against r²SCAN+rVV10": {"on_each_member's_sign": {"agree": 2, "disagree": 0}, "on_each_pair's_order": {"agree": 1, "disagree": 0}, "mean_difference": 0.31, "mean_absolute_difference_as_percent_of_the_mean_size": 13.2, "mean_absolute_difference_in_changes_between_members_as_percent_of_their_mean_size": 0.0}, "RPBE against r²SCAN+rVV10": {"on_each_member's_sign": {"agree": 2, "disagree": 0}, "on_each_pair's_order": {"agree": 1, "disagree": 0}, "mean_difference": 0.895, "mean_absolute_difference_as_percent_of_the_mean_size": 38.1, "mean_absolute_difference_in_changes_between_members_as_percent_of_their_mean_size": 5.2}}}]}